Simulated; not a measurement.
{"formula": "CuAmW2O8", "space_group": "P-1", "property": "orbital make-up of the electronic states", "method": {"name": "r²SCAN, with Löwdin's projections of the states", "program": "our DFT code", "known_error": "In our tests on 61 crystals, our DFT code and VASP agreed within 0.05 eV on a centre and 1 point on a share nine times in ten, but another choice of orbitals often changes a share by 10 to 60% of itself, and typically moves a centre by 0.1 eV, or by 0.3 for an early metal's d and 0.7 for a metal's p."}, "notes": ["Our DFT code projects the states on free atoms' orbitals, made orthogonal by Löwdin's method, and our own script averages over energy, so counts and shares are approximate.", "A shell's centre is the mean energy of the middle 80% of its filled states, over all its element's atoms, and its marks are the means around their 10% and 90% points. Its count includes its share of the bonds, so a formally empty shell has one too.", "What a shell has below the lowest energy that is counted, as in the 2s bands of N, O and F, is left out, so its count can be short.", "Energies are from the valence-band top, and states are counted down to −12 eV. A shell may have gaps between its marks, so its centre is a mean and needn't be a level. Weight in a distant band can pull a mark far out, and the centre too.", "In reality the 5f states of Am are much changed by spin–orbit coupling and by correlation, which are left out, so their figures are only a rough guide.", "The shares of the highest filled and the lowest empty state are means over any states that are degenerate with them. Those within 0.3 eV can differ, since a flatter band nearby can outweigh that state.", "The rest of the states lies in shells that aren't named, such as most elements' outer s, or in no orbital, as between the atoms. Most metals' empty p shells aren't projected on, so their neighbours' counts and shares take in part of that weight.", "The d shell of Am is wide enough to take in part of the neighbours' states, so its weight in the filled states can be too high.", "These states are calculated without spin–orbit coupling, which would split W 5d.", "The remaining notes are on the crystal's structure and ground state.", "Nearly all the compounds of Am from which the hull is built are copies of like elements' compounds, so a missing competing phase is likelier than usual.", "r²SCAN binds monovalent Cu in oxides too weakly against divalent Cu and the metal, by about 0.1 eV for each Cu atom in our test against measurement. So it makes Cu₂O unstable against CuO and Cu, though the real one is stable.", "A partly filled 5f shell has several states in r²SCAN, and a calculation can end in one that is up to 0.1 eV per atom above the lowest, with another gap and another ranking of the magnetic orders. In our tests against measurement, r²SCAN bound trivalent americium too weakly, by about 0.8 eV for each Am atom, and tetravalent by 0.4. So it can make americium divalent where it really isn't.", "The ground state's moments on americium are the spins alone, without the orbital moments that spin–orbit coupling brings. In trivalent americium, the usual kind, the orbital moment cancels the spin, so americium may really have no moment.", "r²SCAN puts the filled 5f levels of americium too high and the empty ones too low, so the real gap may be much wider than r²SCAN's, as it was by 1.5 to 2 eV in our tests of three dioxides.", "The ground state's two gaps alone don't show whether spin–orbit coupling has inverted the bands.", "r²SCAN can choose the wrong magnetic order, or give one to a crystal that really has none."], "caution": "The crystal's structure or ground state is in some doubt; see the notes after the results.", "structure": {"cell": {"a": 7.197, "b": 7.396, "c": 7.527, "alpha": 115.29, "beta": 115.45, "gamma": 91.76}, "sites": [["Cu", "2i", 0.2217, 0.1818, 0.4588], ["Am", "2i", 0.1773, 0.7804, 0.9531], ["W", "2i", 0.2731, 0.7976, 0.5343], ["W", "2i", 0.3541, 0.3972, 0.2005], ["O", "2i", 0.0551, 0.8078, 0.5945], ["O", "2i", 0.1463, 0.49, 0.3018], ["O", "2i", 0.176, 0.1409, 0.0482], ["O", "2i", 0.1993, 0.8666, 0.3157], ["O", "2i", 0.287, 0.4861, 0.0054], ["O", "2i", 0.3891, 0.668, 0.7605], ["O", "2i", 0.4713, 0.03, 0.7702], ["O", "2i", 0.4811, 0.3263, 0.5109]], "relaxed_in": "r²SCAN", "starting_structure": "a guess, made by putting other elements into another crystal's structure, with its cell estimated from like compounds, by learned potentials and a fit to DFT's volumes"}, "values": {"filled_shells": {"Cu 3d": {"electrons_per_atom": 9.7, "centre_eV": -0.89, "lower_mark_eV": -3.0, "upper_mark_eV": -0.2}, "Am 6d": {"electrons_per_atom": 1.1, "centre_eV": -5.46, "lower_mark_eV": -7.5, "upper_mark_eV": -3.1}, "Am 5f": {"electrons_per_atom": 6.2, "centre_eV": -1.04, "lower_mark_eV": -2.6, "upper_mark_eV": -0.6}, "W 5d": {"electrons_per_atom": 3.1, "centre_eV": -6.32, "lower_mark_eV": -7.7, "upper_mark_eV": -3.7}, "O 2p": {"electrons_per_atom": 4.8, "centre_eV": -4.79, "lower_mark_eV": -7.3, "upper_mark_eV": -3.0}}, "shares_within_0.3_eV_of_the_valence_band_top_percent": {"Cu 3d": 71, "O 2p": 15, "W 5d": 5, "Am 5f": 3, "the rest": 5}, "shares_within_0.3_eV_of_the_conduction_band_bottom_percent": {"Am 5f": 83, "O 2p": 8, "W 5d": 4, "Cu 3d": 2, "Am 6d": 1, "the rest": 2}, "shares_of_the_highest_filled_state_percent": {"Cu 3d": 71, "O 2p": 18, "Am 5f": 3, "W 5d": 3, "Am 6d": 1, "the rest": 5}, "shares_of_the_lowest_empty_state_percent": {"Am 5f": 85, "O 2p": 5, "W 5d": 5, "Cu 3d": 2, "Am 6d": 1, "the rest": 2}}, "ground_state": {"method": "r²SCAN", "program": "our DFT code", "energy_above_hull_meV_per_atom": 7, "magnetic_order": "antiferromagnetic", "kind_of_order_is_decided_in_this_method": false}, "notes_on_the_results": {"notes": ["The remaining notes are on the crystal's structure and ground state.", "The magnetic order is undecided, since the lowest states are too close to rank with confidence."]}, "run_times": {"this_property": ["Our DFT code, r²SCAN single point with density of states (24 atoms, 5×5×5 k-mesh, 810-point k-mesh for the density of states, spin-polarised): 19 min on 16 vCPUs (Intel Xeon)."]}}